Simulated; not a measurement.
{"formula": "C6H5Br3Se", "space_group": "C2/c", "property": "effective masses", "method": {"name": "r²SCAN+rVV10 without spin–orbit coupling or phonons, as the bare bands' conductivity masses, averaged over each edge's carriers at 300 K", "program": "The DFT code and BoltzTraP2 26.3.1", "known_error": "In our tests against HSE06 with spin–orbit coupling, r²SCAN's mean masses were 8% off for the electrons of 12 semiconductors and 13% off for the holes of nine, which were mostly too light."}, "notes": ["A carrier's mass is the harmonic mean over directions.", "The distance to the next band is the least at one k-point, among the states within 0.1 eV of the edge.", "Values are capped at 50 mₑ. A heavier mass is only rough, and the interpolation's noise can make it far too light.", "Coordinates of k are in the reciprocal axes of the conventional cell.", "The remaining notes are on the crystal's structure and ground state.", "The gap in r²SCAN+rVV10 is typically 20 to 30% too narrow, by our tests."], "values": {"electron_mass_mₑ": 0.64, "electron_masses_by_direction_mₑ": {"at 3° from c": 0.36, "at 3° from the normal to the bc plane": 0.54, "along b": 21}, "electron_density_of_states_mass_mₑ": 1.1, "effective_density_of_conduction_states_at_300_K_per_cm3": 3e+19, "conduction_bottom_at": "zone-boundary point k = (0, 1, 0)", "distance_to_the_next_conduction_band_eV": 0.0, "hole_mass_mₑ": 0.59, "hole_masses_by_direction_mₑ": {"along c": 0.33, "normal to the bc plane": 0.49, "along b": "over 50"}, "hole_density_of_states_mass_mₑ": 1.9, "effective_density_of_valence_states_at_300_K_per_cm3": 6.6e+19, "valence_top_at": "near k = (0.31, 0.03, 0.38)", "distance_to_the_next_valence_band_eV": 0.08}, "structure": {"cell": {"a": 11.316, "b": 22.264, "c": 8.004, "beta": 110.8}, "sites": [["C", "8f", 0.0459, 0.131, 0.0245], ["C", "8f", 0.054, 0.2393, 0.0231], ["C", "8f", 0.0776, 0.2418, 0.544], ["C", "8f", 0.0851, 0.1346, 0.5427], ["C", "8f", 0.1153, 0.1842, 0.0577], ["C", "8f", 0.1484, 0.1894, 0.5771], ["H", "8f", 0.0938, 0.0881, 0.0505], ["H", "8f", 0.1079, 0.2806, 0.0464], ["H", "8f", 0.125, 0.285, 0.5719], ["H", "8f", 0.2178, 0.1817, 0.1096], ["H", "8f", 0.2507, 0.1912, 0.6297], ["Se", "8f", 0.1815, 0.0607, 0.5912], ["Br", "4e", 0, 0.6197, 0.25], ["Br", "4e", 0, 0.9995, 0.25], ["Br", "8f", 0.1779, 0.4139, 0.1132], ["Br", "8f", 0.1782, 0.4144, 0.5638]], "relaxed_in": "r²SCAN+rVV10", "starting_structure": "a measured one from the Crystallography Open Database"}, "ground_state": {"method": "r²SCAN+rVV10", "program": "dft", "energy_above_hull_meV_per_atom": 134, "magnetic_order": "none"}, "notes_on_the_results": {"notes": ["The valence band comes within 0.02 eV of its top at a point near k = (0.71, 0.22, −0.38) too.", "Holes, whose edge lies at a point near k = (0.31, 0.03, 0.38): 0.33 mₑ along c, 0.49 normal to the bc plane and 98 along b, with a harmonic mean of 0.59. Their band comes within 0.02 eV of that edge at a point near k = (0.71, 0.22, −0.38). Their density-of-states mass, with all bands and valleys, is 1.91 mₑ. At the edge's own wavevector, the next band lies 0.24 eV lower. Among the states within 0.1 eV of the edge, that vertical distance falls to about 0.08 eV."]}, "run_times": {"this_property": ["r²SCAN+rVV10 single point with band energies, 7 runs (60 atoms, 12 k-points): from 10 s (bands at 1 k-point) to 2.0 min (bands at 320 k-points) on 16 vCPUs (AMD EPYC), summing to 7.5 min.", "BoltzTraP2, band interpolation and Boltzmann transport (60 atoms, 10 bands, 668 irreducible k-points): 12 s on 4 vCPUs (AMD EPYC).", "Together these used 2.0 vCPU-hours."]}}